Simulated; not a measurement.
{"formula": "Bi3IrO7", "space_group": "Cmcm", "property": "magnetic moments under pressure", "method": {"name": "r²SCAN, from cells of slightly less and more volume with the shape and atoms relaxed, at 0 K", "program": "The DFT code (and the DFT code for the ground state's spin–orbit coupling)", "known_error": "In our tests of r²SCAN on three strongly magnetic metals, the net moment's fall with pressure was within 12% of the measured one in two of them, but three times too small in YFe₂, and in 29 crystals whose d ln m/d ln V was 1 or more, another meta-GGA found no magnetic order in half, and typically differed by a factor of two in the rest."}, "notes": ["The values leave out spin–orbit coupling.", "The remaining notes are on the crystal's structure and ground state.", "Without a U, r²SCAN can turn an insulating oxide or halide with moments into a metal.", "r²SCAN can give a metal moments that are too large, or that the real one lacks, and can choose the wrong order."], "caution": "The crystal's structure or ground state is in some doubt; see the notes after the results.", "structure": {"cell": {"a": 7.701, "b": 10.678, "c": 7.5}, "sites": [["Bi", "4a", 0, 0, 0], ["Bi", "8g", 0.2352, 0.2634, 0.25], ["Ir", "4b", 0, 0.5, 0], ["O", "4c", 0, 0.137, 0.25], ["O", "4c", 0, 0.4407, 0.25], ["O", "4c", 0, 0.8629, 0.25], ["O", "16h", 0.1918, 0.3781, 0.5308]], "relaxed_in": "r²SCAN", "starting_structure": "a calculated one from the Alexandria database"}, "values": {"log_moment_slope_with_log_volume": null, "hydrostatic_bulk_modulus_GPa": 150}, "ground_state": {"method": "r²SCAN", "program": "The DFT code, and the DFT code for spin–orbit coupling, in r²SCAN's locally collinear form", "energy_above_hull_meV_per_atom": 32, "magnetic_order": "ferromagnetic", "kind_of_order_is_decided_in_this_method": false}, "notes_on_the_results": {"notes": ["With 2% less and more volume (steps of 0.02 in ln V), and the shape and atoms relaxed, in the same magnetic order, the pressure changes by +3.16 and −2.86 GPa, which is a bulk modulus of 150 GPa. Each 1% of volume changes a by 0.36%, b by 0.36% and c by 0.28%.", "The remaining notes are on the crystal's structure and ground state.", "The crystal lies 32 meV per atom above another structure of this formula, one built by analogy with a form of Bi₃SbO₇, in space group P-1.", "The magnetic order is undecided, since the lowest states are too close to rank with confidence.", "With spin–orbit coupling, Ir's spin density can point many ways within each atom, and r²SCAN has no unique form for that. The run with it takes the locally collinear form, which follows the spin's direction at each point. The gap and Ir's spin can depend strongly on that choice, and on the code. The projected form, which is the DFT code's default and takes only the spin along one axis, tends to give narrower gaps, and the multicollinear form wider ones. None is known to be the most accurate."]}, "run_times": {"this_property": ["r²SCAN relaxation in a fixed cell, 6 runs (22 atoms, 300 k-points, spin-polarised): from 43 s (2 steps) to 98 s (6 steps) on 16 vCPUs (AMD EPYC), summing to 7.0 min."]}}